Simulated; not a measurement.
{"material": "amorphous Si₅₅B₄₅ oxide", "family": "silicate glasses and oxynitrides", "design": {"base": "Si", "second": "B", "second_percent": 45, "third": null, "third_percent": 0, "fourth": null, "fourth_percent": 0, "nitrogen": 0}, "nominal_atomic_percent": {"B": 16.22, "O": 63.96, "Si": 19.82}, "method": "One cell of this glass, which learned potentials quenched from the melt and DFT then relaxed. One cell's values scatter about the glass's. Springs kept the hot anions from pairing. So fast a quench leaves more disorder than a real glass has, and the composition may really crystallise or unmix. VASP then calculated the cells in r²SCAN+rVV10 at one k-point, without spin. A cell counts as relaxed if no force is over 0.15 eV/Å. A learned potential proposes how the ions follow a strain or a field, and directions in which it slides are pinned. That can leave one cell's modulus a fifth too high. The moduli are Voigt's averages, an upper bound. Neighbours are counted within 1.32 times the cation's usual distance to its three nearest anions, and their means are over the cations. The mean bond length averages each kind of bond's median. The formation energy is from the elements' crystals and molecules, whose runs had their own cutoff and k-meshes, with no correction. The electrons' responses are plain r²SCAN's. The spectrum is of independent electrons on a finer mesh, with the empty bands raised by HSE06's shift. Tauc's line is fitted where α is 30,000 to 200,000 per cm, and no gap is given where it ends well below the cells' lowest transitions. The index is at 633 nm, from ε∞ in a finite field, with that spectrum's dispersion.", "check_against_measurements": {"summary": "Against measurements on dense films and bulk glasses of oxides and oxynitrides, this method's mean error, and its root-mean-square error in a change, were: density 1% low and 5% (45 cases); Young's modulus 18% low and 21% (29 cases); index 1% high and 3% (34 cases); dielectric constant κ 3% low and 37% (76 cases); Tauc gap 13% low and 23% (31 cases, and 1 with no value). Over amorphous materials of all sorts, they were 1% high and 2% for 50 bond lengths, and 1% high and 13% for 53 coordination numbers. No formation energy or thermal conductivity was compared.", "properties": {"density": {"bar": "met", "least_change_taken_as_resolved": "12%"}, "Young's modulus": {"bar": "missed, with an error in a change of 21% (23% among films), against a bar of 11% and 64% for predicting no change", "least_change_taken_as_resolved": "26%"}, "refractive index": {"bar": "missed, with an error in a change of 4.1% among films, against a bar of 3.5% and 19% for predicting no change", "least_change_taken_as_resolved": "7%"}, "dielectric constant κ": {"bar": "missed, with an error in a change of 37% (45% among films), against a bar of 15% and 90% for predicting no change", "least_change_taken_as_resolved": "57%"}, "Tauc gap": {"bar": "missed, with an error in a change of 23%, against a bar of 9% and 39% for predicting no change", "least_change_taken_as_resolved": "26%"}, "mean bond length": {"bar": "missed, with an error in a change of 2.7% among films, against a bar of 2% and 22% for predicting no change", "least_change_taken_as_resolved": "4%"}, "mean coordination number": {"bar": "missed, with an error in a change of 13% (15% among films), against a bar of 10% and 69% for predicting no change", "least_change_taken_as_resolved": "17%"}}}, "atoms_in_the_cell": {"B": 16, "O": 64, "Si": 20}, "density_g_per_cm3": 1.989, "youngs_modulus_gpa": 34.359, "mean_coordination": 3.528, "mean_bond_length_angstrom": 1.524, "formation_energy_ev_per_atom": -2.78, "static_dielectric_constant": 3.488, "refractive_index": 1.445, "tauc_gap_ev": 8.311, "bulk_modulus_gpa": 34.306, "shear_modulus_gpa": 12.887, "electronic_dielectric_constant": 2.067, "hse06_gap_between_levels_at_gamma_ev": 7.352, "failures": [], "structure_from_the_learned_potential": {"cubic_cell_side_angstrom": 11.3, "positions_angstrom": {"B": [[5.56, 7.04, 4.049], [6.734, 3.734, 7.913], [10.236, 6.0, 0.84], [9.142, 8.45, 2.782], [5.494, 2.125, 0.075], [7.823, 5.975, 1.106], [10.924, 10.288, 5.528], [7.771, 10.57, 2.748], [1.857, 0.329, 5.659], [11.174, 5.435, 9.978], [2.557, 4.366, 0.016], [0.542, 8.067, 6.405], [8.519, 2.895, 2.959], [6.008, 0.02, 10.174], [4.871, 9.564, 11.281], [4.862, 8.348, 2.078]], "O": [[0.107, 6.825, 6.741], [4.991, 2.782, 10.275], [0.07, 0.575, 10.097], [6.572, 2.496, 7.345], [2.451, 3.143, 10.689], [8.92, 6.308, 0.471], [11.207, 6.088, 11.187], [7.518, 10.949, 4.026], [2.575, 2.201, 2.51], [8.857, 6.474, 6.103], [2.387, 7.738, 9.378], [5.626, 2.793, 1.24], [4.912, 1.342, 3.364], [0.358, 3.509, 3.003], [5.472, 8.764, 0.916], [0.922, 5.521, 9.119], [10.979, 8.938, 5.793], [5.638, 10.016, 10.237], [4.393, 6.362, 4.189], [10.096, 4.653, 9.707], [7.884, 8.94, 5.741], [6.63, 0.532, 9.076], [3.022, 5.471, 10.642], [7.274, 2.508, 3.304], [5.69, 7.995, 3.092], [1.816, 8.418, 6.776], [5.111, 3.944, 3.525], [7.728, 0.178, 1.727], [7.929, 4.143, 8.416], [8.959, 1.288, 10.923], [8.966, 7.517, 3.75], [3.497, 8.423, 2.218], [9.698, 10.878, 5.447], [4.803, 0.527, 7.18], [10.895, 5.4, 4.697], [3.387, 9.89, 8.286], [9.085, 3.949, 3.605], [2.566, 4.516, 3.861], [6.602, 6.799, 4.896], [3.557, 9.94, 0.106], [4.102, 4.356, 5.917], [3.116, 10.955, 2.509], [8.15, 9.304, 2.431], [10.321, 11.166, 1.511], [5.723, 4.643, 7.956], [1.22, 9.625, 1.359], [10.626, 9.376, 10.901], [2.109, 0.43, 6.997], [3.265, 0.978, 9.322], [0.736, 9.631, 8.696], [9.271, 2.263, 2.004], [10.208, 4.458, 7.072], [6.806, 5.632, 1.686], [5.775, 0.796, 11.284], [7.35, 0.11, 6.57], [3.459, 3.26, 8.188], [9.598, 10.878, 8.896], [2.754, 0.88, 4.802], [10.339, 8.531, 2.123], [3.348, 5.825, 7.994], [9.799, 2.292, 8.573], [2.168, 4.504, 1.299], [0.724, 11.029, 5.202], [10.504, 5.63, 2.096]], "Si": [[2.428, 6.131, 9.286], [3.414, 0.167, 7.922], [9.51, 3.881, 8.408], [9.082, 0.881, 1.189], [6.342, 0.906, 7.53], [2.127, 8.903, 8.295], [4.177, 4.532, 7.493], [8.059, 7.46, 5.11], [3.33, 1.014, 3.306], [3.521, 2.543, 9.625], [1.923, 3.663, 2.659], [9.864, 1.065, 9.593], [5.744, 2.637, 2.85], [2.798, 9.727, 1.537], [10.974, 10.329, 9.638], [10.536, 4.614, 3.349], [8.107, 10.518, 5.48], [10.317, 5.783, 6.149], [10.934, 9.699, 1.161], [4.062, 4.802, 4.379]]}}, "structure_relaxed_by_dft": {"cubic_cell_side_angstrom": 11.365, "positions_angstrom": {"B": [[5.635, 7.072, 4.029], [6.693, 3.71, 7.819], [10.232, 5.996, 0.897], [9.217, 8.487, 2.797], [5.486, 2.272, 0.082], [7.804, 5.935, 1.276], [11.097, 10.337, 5.585], [7.924, 10.688, 2.81], [1.974, 0.317, 5.728], [11.1, 5.482, 10.029], [2.419, 4.283, 11.335], [0.593, 8.083, 6.431], [8.564, 2.901, 2.928], [6.137, 0.181, 10.273], [4.941, 9.767, 0.019], [4.934, 8.439, 2.063]], "O": [[0.127, 6.846, 6.759], [4.963, 2.864, 10.316], [0.108, 0.606, 10.095], [6.514, 2.454, 7.291], [2.402, 3.081, 10.659], [8.886, 6.302, 0.637], [11.131, 6.12, 11.245], [7.765, 11.175, 4.072], [2.579, 2.211, 2.583], [8.931, 6.575, 6.128], [2.298, 7.731, 9.476], [5.467, 2.944, 1.259], [4.945, 1.318, 3.294], [0.34, 3.476, 3.152], [5.549, 8.933, 0.926], [0.811, 5.539, 9.194], [11.144, 8.969, 5.77], [5.7, 10.263, 10.351], [4.478, 6.379, 4.174], [9.998, 4.738, 9.719], [8.007, 9.035, 5.648], [6.774, 0.647, 9.156], [2.887, 5.432, 10.735], [7.288, 2.533, 3.15], [5.759, 8.015, 3.051], [1.855, 8.422, 6.864], [5.126, 3.884, 3.703], [7.868, 0.139, 1.711], [7.896, 4.107, 8.323], [9.092, 1.311, 11.0], [9.044, 7.489, 3.708], [3.566, 8.507, 2.203], [9.873, 10.943, 5.58], [4.936, 0.329, 7.299], [10.914, 5.423, 4.728], [3.405, 9.863, 8.44], [9.104, 3.957, 3.603], [2.6, 4.633, 3.695], [6.675, 6.877, 4.893], [3.619, 10.121, 0.162], [3.865, 4.474, 5.926], [3.049, 11.011, 2.59], [8.22, 9.38, 2.605], [10.455, 11.229, 1.514], [5.678, 4.623, 7.835], [1.256, 9.63, 1.335], [10.718, 9.476, 10.938], [2.253, 0.36, 7.064], [3.38, 0.939, 9.384], [0.735, 9.696, 8.72], [9.38, 2.248, 2.036], [10.216, 4.508, 7.102], [6.792, 5.568, 1.847], [5.946, 0.992, 0.005], [7.491, 0.083, 6.651], [3.463, 3.207, 8.176], [9.664, 10.975, 8.946], [2.852, 0.906, 4.87], [10.381, 8.586, 2.074], [3.288, 5.788, 8.124], [9.842, 2.345, 8.638], [1.914, 4.355, 1.215], [0.832, 11.086, 5.286], [10.601, 5.58, 2.113]], "Si": [[2.33, 6.12, 9.38], [3.519, 0.06, 8.026], [9.485, 3.919, 8.415], [9.21, 0.88, 1.195], [6.441, 0.865, 7.583], [2.117, 8.91, 8.387], [4.094, 4.535, 7.497], [8.143, 7.523, 5.085], [3.353, 1.016, 3.343], [3.528, 2.527, 9.633], [1.865, 3.649, 2.659], [9.947, 1.1, 9.636], [5.727, 2.674, 2.843], [2.824, 9.81, 1.561], [11.053, 10.42, 9.663], [10.577, 4.604, 3.399], [8.278, 10.624, 5.522], [10.367, 5.833, 6.181], [11.033, 9.749, 1.141], [4.039, 4.849, 4.377]]}}, "run_times": ["melt and quench on the learned potential PET-MAD-S 1.6, 6 runs (97 to 100 atoms): 2,860 to 4,270 s each on 4 vCPUs (AMD EPYC, Intel Xeon).", "r²SCAN+rVV10 relaxation in VASP, 6 runs (97 to 100 atoms): 281 to 829 s each on 16 vCPUs (AMD EPYC, Intel Xeon).", "r²SCAN response to a field in VASP, 4 runs (97 to 100 atoms): 679 to 1,193 s each on 16 vCPUs (AMD EPYC, Intel Xeon).", "r²SCAN response to a field in VASP (again, by damped steps, as the Born charges had missed their sum rule), 3 runs (100 atoms): 1,005 to 2,899 s each on 16 vCPUs (AMD EPYC, Intel Xeon).", "r²SCAN+rVV10 force constants in VASP, 4 runs (97 to 100 atoms): 400 to 661 s each on 16 vCPUs (AMD EPYC).", "r²SCAN+rVV10 elastic constants in VASP, 6 runs (97 to 100 atoms): 642 to 1,083 s each on 16 vCPUs (AMD EPYC, Intel Xeon).", "HSE06 levels in VASP, 4 runs (97 to 100 atoms): 73 to 115 s each on 16 vCPUs (AMD EPYC, Intel Xeon).", "r²SCAN optical spectrum in VASP, 4 runs (97 to 100 atoms): 381 to 436 s each on 16 vCPUs (AMD EPYC, Intel Xeon)."]}